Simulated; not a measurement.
{"step": "SiC(CH3)(CHC(CH3)(O))(O)* → acac* + Si*", "abbreviations": {"acac": "acetylacetonate, C5H7O2"}, "face": "Rh(100)", "about": "Part of a network of reactions for the thermal atomic layer deposition of Rh on itself. The slab was cut from the crystal at rev-vdW-DF2's lattice (a = 3.811 Å), and is 7.6 Å thick, with its lowest 60% of atoms held. In rev-vdW-DF2 its surface energy is 14% above that of the lowest face that was tried, (111). In rev-vdW-DF2's tests of this slab with Cl, CO and an adatom, a finer k-mesh than the energies' moved an energy of adsorption by up to 0.01 eV (0.6%), a wider cell (where the site was the same) by 0.007 eV (0.4%), and more held layers by 0.02 eV (1.1%), where the percentages are of those energies' mean size.", "method": "Plane-wave PAW DFT in our DFT code. rev-vdW-DF2 made the structures and vibrations, from starts that learned potentials proposed, and r²SCAN+rVV10, optB88-vdW and RPBE are single points on those structures. optB88-vdW is close kin to rev-vdW-DF2, so their agreement shows little, and RPBE has no dispersion, so it binds large fragments too weakly. A star marks what is adsorbed. Each fragment is alone in its cell on a clean face, where a film that grows is crowded and rough. Energies are electronic, with no zero-point energy unless they say so. The slab is Rh80, with its lowest 48 atoms held, in a cell of 1.16 nm² by 25 Å, with a dipole correction. Its k-mesh is 2×2 shifted for structures and 3×3 for energies, which are extrapolated from a Gaussian smearing of 0.2 eV. Each energy had a search for lower electronic states. rev-vdW-DF2's also tested for a magnet, and the other methods have spin only where it found one. Wavenumbers are with the slab held still, so by the reduced mass the stretch of a bond to one of its atoms is too low, by up to about half where that atom is much the lighter. Reactants and products are each at their lowest found, and apart, from runs that aren't among those timed here. Atoms count as bonded within 1.22 times the sum of their covalent radii plus 0.1 Å, and hollows of different stacking aren't told apart.", "search": "The learned potential PET-MAD began 18 scans and 40 guesses with the bonds half made, and refined the lowest, which it also tried at 24 other places. Another learned potential climbed from 32 copies of the lowest tops. DFT tried 3 of the lowest paths, and a lower one may exist. Moves between sites and conformers are taken to be faster than the step. One calculator jumped between all these structures, which is the likely cause of any warning on its trajectory's energy.", "known_errors": ["Against 15 barriers of small molecules on Ru, Rh, Ir and NiAl, derived from measurements (three are those of functionals that match molecular beams, one of them RPBE), the mean absolute error was 0.41 eV (46% of the mean size) in rev-vdW-DF2, 0.50 (55%) in r²SCAN+rVV10, 0.35 (39%) in optB88-vdW and 0.16 (18%) in RPBE. On average rev-vdW-DF2 put the 7 from the gas 0.56 eV (77%) too low, the 5 splittings on the surface 0.29 eV (31%) too low and the 3 recombinations 0.28 eV (22%) too high. In rev-vdW-DF2, 29 differences between them of over 0.2 eV (0.87 on average) were 58% off, and 86% had the right sign. So rev-vdW-DF2 missed our pass mark (0.2 eV and 25%, with differences under 50% off and 85% right in sign). RPBE met it. Trends between faces are barely tested. No measured case had a halogen, a precursor or a large ligand, or was on Mo or a silicide.", "A random 162 steps were searched again on PET-MAD alone, about three times as hard and from another seed. In rev-vdW-DF2 its top was over 0.1 eV lower (about 14% of a typical barrier) in 24, and that much higher in 11. Only 10 of the lower ones were converged saddles that lead to the products, and those were at most 0.5 eV lower.", "As a test of the program alone, VASP made r²SCAN+rVV10 single points on the same structures for 1099 steps of smaller fragments without spin. Its barriers differed from our DFT code's by a mean 0.004 eV (0.6% of their mean size), and by at most 0.03."], "outcome": "The top is a saddle that was converged on DFT's forces, with a negative curvature along its mode. DFT relaxations from its two sides gave the structures before and after it. Those could stop at 0.05 eV/Å, so either may be a shelf and no true minimum.", "top_above_the_reactants_eV": {"rev-vdW-DF2": 0.06, "r²SCAN+rVV10": 0.12, "optB88-vdW": 0.02, "RPBE": -0.02, "range": "0.14 eV, of values near zero (0.10 eV without RPBE)"}, "reaction_energy_eV": {"rev-vdW-DF2": -1.42, "r²SCAN+rVV10": -1.48, "optB88-vdW": -1.47, "RPBE": -1.5, "range": "0.08 eV, 5% of their mean size (0.06 eV without RPBE)", "signs": "agree"}, "rates": {"about": "By transition-state theory, at kT/h over the highest in free energy of the top and the two sides, with no tunnelling, diffusion or count of equivalent paths. Where two fragments meet, a constant is per site, and is to be multiplied by both coverages. The adsorbate's atoms vibrate harmonically on a rigid slab, with imaginary modes and those under 50 cm⁻¹ raised to that, which understates the entropy of what is loosely bound.", "°C": [200, 300, 400], "forward": {"rev-vdW-DF2_zero_point_change_to_the_top_eV": 0.0, "rev-vdW-DF2_prefactor_over_the_top_at_300_°C_per_s": "5.6e+12", "log10_rate_constant_per_s": {"rev-vdW-DF2": [12.1, 12.2, 12.3], "r²SCAN+rVV10": [11.4, 11.7, 11.8], "optB88-vdW": [12.5, 12.6, 12.6], "RPBE": [12.9, 12.9, 12.9], "range": [1.5, 1.2, 1.1], "range_without_RPBE": [1.1, 0.9, 0.8]}}, "backward": {"rev-vdW-DF2_zero_point_change_to_the_top_eV": -0.05, "rev-vdW-DF2_prefactor_over_the_top_at_300_°C_per_s": "3.7e+12", "log10_rate_constant_per_s": {"rev-vdW-DF2": [-2.7, 0.0, 1.9], "r²SCAN+rVV10": [-4.1, -1.1, 0.9], "optB88-vdW": [-2.9, -0.1, 1.8], "RPBE": [-2.8, -0.1, 1.8], "range": [1.4, 1.1, 1.0], "range_without_RPBE": [1.4, 1.1, 1.0]}}}, "in_rev-vdW-DF2": {"apart": {"SiC(CH3)(CHC(CH3)(O))(O)*": "C to 1 Rh; O to 2 Rh (×2); C to 2 Rh; H to 1 Rh; Si to 4 Rh", "acac*": "C to 1 Rh (×2); O to 1 Rh (×2); C to 2 Rh", "Si*": "Si to 4 Rh"}, "along_the_path": {"before": {"eV_against_the_top_on_the_structures_mesh": 0.0, "parting_C9–Si15_Å": 2.14, "bonded": "C to 1 Rh (×2); O to 1 Rh; O to 2 Rh; Si to 4 Rh"}, "top": {"eV_against_the_top_on_the_structures_mesh": 0.0, "parting_C9–Si15_Å": 2.23, "bonded": "C to 1 Rh (×2); O to 1 Rh; O to 2 Rh; Si to 4 Rh"}, "after": {"eV_against_the_top_on_the_structures_mesh": -0.91, "parting_C9–Si15_Å": 3.53, "bonded": "C to 1 Rh (×2); O to 1 Rh (×2); Si to 4 Rh"}}, "at_the_top": {"bonds_to_the_slab_Å": {"C5–Rh(s)": [2.12], "O6–Rh(s)": [2.03], "C7–Rh(s)": [2.15], "O14–Rh(s)": [2.1, 2.32], "Si15–Rh(s)": [2.36, 2.37, 2.4, 2.44]}, "own_bonds_Å": {"C1–C5": 1.52, "C5–O6": 1.34, "C5–C7": 1.51, "C7–C9": 1.5, "C9–C10": 1.51, "C9–O14": 1.37, "C9–Si15": 2.23}, "bader_charge_e": -0.15, "bader_charges_e": {"C1": 0.01, "C5": 0.55, "O6": -0.98, "C7": -0.11, "C9": 0.36, "C10": 0.03, "O14": -0.99, "Si15": 0.81}, "work_function_eV": {"clean": 5.37, "with_it": 4.73}, "d_band_centre_of_the_bonded_atoms_when_clean_eV": -1.69, "largest_move_of_a_slab_atom_Å": 0.1, "wavenumbers_cm-1": "104i 90 111 119 168 181 211 222 246 252 261 278 303 325 361 429 483 520 545 561 715 793 872 929 943 974 977 1067 1125 1133 1163 1248 1330 1340 1404 1409 1418 1429 2897 2926 2930 2951 3000 3025 3035", "structure_Å": "C1 0.00 0.00 2.86; H2 0.31 -0.16 3.91; H3 0.35 1.00 2.56; H4 -1.10 -0.03 2.79; C5 0.66 -1.06 1.99; O6 2.00 -0.96 1.95; C7 0.14 -2.48 2.02; H8 0.88 -3.11 2.54; C9 -1.26 -2.79 2.47; C10 -1.54 -2.90 3.95; H11 -1.56 -1.89 4.39; H12 -2.51 -3.37 4.12; H13 -0.76 -3.48 4.46; O14 -2.30 -2.21 1.78; Si15 -1.25 -4.77 1.44; Rh(s) 0.12 -0.70 -0.02; Rh(s) 2.79 -0.70 0.10; Rh(s) 0.17 -3.35 0.06; Rh(s) -2.67 -3.39 0.07; Rh(s) -2.60 -0.67 0.07; Rh(s) -2.64 -6.12 0.07; Rh(s) 0.13 -6.10 0.07"}}, "run_times": ["a search for a fragment's poses with the learned potential PET-MAD (95 atoms): 1,024 s on 16 vCPUs (AMD EPYC).", "a search for a step's saddles with the learned potential PET-MAD (95 atoms): 1,162 s on 16 vCPUs (Intel Xeon).", "rev-vdW-DF2 search for a saddle and its ends in our DFT code, with the learned potential PET-MAD choosing the steps, 2 runs (95 atoms): 814 to 1,414 s each on 16 vCPUs (Intel Xeon).", "rev-vdW-DF2 relaxation of a slab in our DFT code (80 atoms): 67 s on 16 vCPUs (Intel Xeon).", "rev-vdW-DF2 single point on a slab in our DFT code, with a search for lower electronic states, 3 runs (80 to 95 atoms): 36 to 1,431 s each on 16 vCPUs (AMD EPYC, Intel Xeon).", "r²SCAN+rVV10 single point on a slab in our DFT code, with a search for lower electronic states, 2 runs (80 to 95 atoms): 157 to 378 s each on 16 vCPUs (AMD EPYC, Intel Xeon).", "optB88-vdW single point on a slab in our DFT code, with a search for lower electronic states, 2 runs (80 to 95 atoms): 60 to 129 s each on 16 vCPUs (AMD EPYC, Intel Xeon).", "RPBE single point on a slab in our DFT code, with a search for lower electronic states, 2 runs (80 to 95 atoms): 148 to 153 s each on 16 vCPUs (Intel Xeon).", "searches for saddles and their ends with a learned potential, and not DFT (95 atoms): 33 s on one shared H100.", "rev-vdW-DF2 force constants of an adsorbate by finite differences in our DFT code, 3 runs (95 atoms): 609 to 1,251 s each on 16 vCPUs (AMD EPYC, Intel Xeon)."]}